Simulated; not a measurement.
{"formula": "Ca3Rh2Au", "space_group": "P4/mmm", "property": "electric field gradients and quadrupole couplings", "method": {"name": "r²SCAN", "program": "dft", "known_error": "These runs use's own PAW data, which differ from the ground state's."}, "notes": ["The gradients are for atoms at rest. Vzz is the tensor's principal value of largest size. A coupling is the size of eQVzz/h, for the isotope's tabulated quadrupole moment Q (Stone, IAEA, INDC(NDS)-0833, 2021). A site's number counts its element's sites in the structure's order.", "Spin–orbit coupling is left out, which can move the gradients at and beside Au. In our tests it moved some heavy elements' by next to nothing, and Bi's in Bi₂Se₃ by over half."], "caution": "Some of these results are doubtful; see the notes after them.", "structure": {"cell": {"a": 3.391, "c": 10.875}, "sites": [["Rh", "2g", 0, 0, 0.3373], ["Au", "1a", 0, 0, 0], ["Ca", "1d", 0.5, 0.5, 0.5], ["Ca", "2h", 0.5, 0.5, 0.1827]], "relaxed_in": "r²SCAN", "starting_structure": "a guess, made by putting other elements into a known structure and scaling its cell"}, "values": {"sites": {"Rh": {"Vzz_1e21_V_per_m2": 2.11, "asymmetry": 0.0}, "Au": {"Vzz_1e21_V_per_m2": -6.67, "asymmetry": 0.0, "Vzz_axis": "along c", "isotope": "197Au", "quadrupole_coupling_size_MHz": 88.3, "highest_NQR_line_MHz": 44.1}, "Ca1": {"Vzz_1e21_V_per_m2": -1.01, "asymmetry": 0.0, "isotope": "43Ca", "quadrupole_coupling_size_MHz": 0.997, "highest_NQR_line_MHz": 0.214}, "Ca2": {"Vzz_1e21_V_per_m2": -0.18, "asymmetry": 0.0, "isotope": "43Ca", "quadrupole_coupling_size_MHz": 0.178, "highest_NQR_line_MHz": 0.038}}}, "ground_state": {"method": "r²SCAN", "program": "dft", "energy_above_hull_meV_per_atom": 86, "magnetic_order": "none"}, "notes_on_the_results": {"notes": ["By Löwdin's projections in the DFT code, Au's d orbitals hold 9.73 electrons, and dxy + dx²−y² − (dxz + dyz)/2 − dz² is +0.02, with z along the axis of Vzz. These counts move charge from anions to cations, so they compare only between sites with like neighbours, and to about 0.03 electron. A positive imbalance makes Vzz more positive, but uneven p orbitals, which aren't counted, often outweigh it.", "The gradient at Au is less sure than the known error says. Those of linear gold(I) were 11 to 38% too small, and those of square-planar gold(III) up to 1.9 mm/s off, most of all where the measured one is near zero.", "At Rh, Ca1 and Ca2, a coarser mesh of k-points may change the gradient by up to a quarter, or by 0.04 × 10²¹ V/m² where it is small."]}, "run_times": {"this_property": ["r²SCAN single point with electric field gradients (6 atoms, 3,240 k-points): 1.7 min on 4 vCPUs (Intel Xeon).", "r²SCAN single point with electric field gradients on a coarser k-mesh as a check (6 atoms, 1,452 k-points): 56 s on 4 vCPUs (Intel Xeon).", "r²SCAN single point (6 atoms, 726 k-points): 12 s on 4 vCPUs (AMD EPYC).", "Together these used 11 vCPU-minutes."]}}